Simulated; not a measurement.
{"formula": "SrMg2As2", "space_group": "P-3m1", "property": "point defect", "of": {"defect": "Se on As's site"}, "method": {"name": "HSE06 supercell at one k-point, with the atoms held where r²SCAN+rVV10 left them after a search in PBEsol, and corrected for its size", "program": "VASP 6.6.1, with our DFT code for the band gap and the permittivities, and pydefect 0.10.1 for the correction"}, "notes": ["Charges from +1 to −1 were calculated, in a supercell of 50 atoms whose images lie 10.6 Å apart. There, at one mean-value k-point, away from Γ, VASP relaxed ten defect structures with PBEsol, and then, with r²SCAN+rVV10, the best at each charge that the defect held. A relaxation stops, often at its first step in the second functional, once it is predicted to gain under 4 meV more in the first or 8 meV in the second, and that gain is counted. One that runs out of steps may have up to 50 meV left. The size correction (after Kumagai and Oba) uses a static permittivity of 12.4 to 14.2 by axis.", "Only the nearest neighbours are listed, so longer bonds may be left out.", "A shallow level's depth isn't the hybrid's own, since the model takes its mass and permittivity from the study in r²SCAN.", "The remaining notes are on the crystal's structure and ground state.", "The gap in r²SCAN+rVV10 is typically 20 to 30% too narrow, by our tests."], "caution": "Some of these results are doubtful; see the notes after them.", "structure": {"cell": {"a": 4.401, "c": 7.385}, "sites": [["Sr", "1a", 0, 0, 0], ["Mg", "2d", "1/3", "2/3", 0.3715], ["As", "2d", "1/3", "2/3", 0.738]], "relaxed_in": "r²SCAN+rVV10", "starting_structure": "a calculated one from the Materials Project"}, "values": {"host_band_gap_eV": 1.95, "stable_charges": [1, 0], "further_charges_may_be_stable": true, "transition_levels": [{"charges": "+1/0", "above_valence_band_eV": 1.92, "below_conduction_band_eV": 0.03, "kind": "shallow donor"}]}, "ground_state": {"method": "r²SCAN+rVV10", "program": "our DFT code", "energy_above_hull_meV_per_atom": 0, "magnetic_order": "none"}, "notes_on_the_results": {"notes": ["VASP then ran HSE06 on two of the defect's structures and on the perfect cell, with the atoms held. Those are the states that were stable in r²SCAN or might become so, and the hybrid hasn't tested any other charge. The valence-band top is the perfect cell's highest level, moved by r²SCAN's step from its k-point to the true top, and the gap of 2.0 eV is HSE06's by our DFT code.", "As the Fermi level rises through the gap, the defect's charge goes from +1 to 0. (+1/0) is shallow: no deeper state of its electron was found, and a hydrogen-like model with a calculated band mass of 0.38 free-electron masses binds it by roughly 0.03 eV. No negative state was found to be stable in the gap.", "Counting from the valence-band top, the study from r²SCAN+rVV10's energies, in the same gap, has (+1/0) shallow, about 0.03 eV from the conduction-band bottom by a hydrogen-like model.", "At a charge of +1, it has 4 Mg at 2.74 Å and 3 Sr at 3.29 Å, where As had 4 Mg at 2.67 to 2.71 Å and 3 Sr at 3.19 Å.", "In HSE06 some of the charge is in a band at a charge of 0, so that state is left out.", "At a charge of −1 the extra electrons spread widely from each of the search's usual starting structures that settled in PBEsol, whose conduction band lies too low. So four distorted starting structures were relaxed again at a k-point where that band lies 0.41 eV higher. None gave a settled structure with those electrons localised in the gap. A DX centre isn't ruled out.", "These further numbers aren't settled. A state at a charge of 0 isn't counted, since some of the charge is in a band. If it is counted, then by HSE06's own states, at +1 and 0, (+1/0) lies 0.16 eV below the conduction-band bottom. The energy of so spread an electron depends on the cell. At its one k-point, the perfect crystal's lowest empty level lies 0.13 eV above the conduction-band bottom, and the electron gains up to 0.11 eV by exchange with itself."], "on_the_method": {"known_error": "Twenty donors' levels were 0.13 eV from measured ones on average, but the eight deeper than 0.1 eV were 0.3 off and the worst 1.2."}}, "run_times": {"this_property": ["Our DFT code, r²SCAN single point, 2 runs (5 atoms): 6 s (75 k-points) and 7 s (375 k-points) on 4 vCPUs (AMD EPYC).", "Our DFT code, r²SCAN single point with band energies, 2 runs (5 atoms, 75 k-points): 7 s (bands at 25 k-points) and 9 s (bands at 69 k-points) on 4 vCPUs (AMD EPYC).", "Our DFT code, HSE06 single point with band energies (5 atoms, 75 k-points, bands at 4 k-points): 20 s on 16 vCPUs (AMD EPYC).", "Our DFT code, r²SCAN single point with band energies (5 atoms, 196 k-points, bands at 4 k-points): 6 s on 4 vCPUs (AMD EPYC).", "Our DFT code, r²SCAN DFPT Γ-point phonons, permittivity and Born charges with their ground state (5 atoms, 144 k-points, 320-point k-mesh for the density and further k-points of its own for the field's response): 20 s on 16 vCPUs (AMD EPYC).", "pydefect, finite-size charge corrections, 10 runs: 2 s each on 4 vCPUs, summing to 20 s.", "Its runs, timed or not, include those on the perfect crystal, and the semilocal search for the defect's structures."]}}